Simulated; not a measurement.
{"formula": "Ga2Ge2O7", "space_group": "C2/m", "property": "Seebeck coefficient against doping and temperature", "of": {"carriers": "holes"}, "method": {"name": "Boltzmann equation at a constant relaxation time, on r²SCAN's bands with spin–orbit coupling", "program": "The DFT code and BoltzTraP2 26.3.1", "known_error": "In our only tests with gaps over 1 eV in r²SCAN, on three oxides and TiCoSb, whose gaps reach 2.2 eV, it fell short of all 14 measured coefficients, typically by a third."}, "notes": ["BoltzTraP2 interpolated the bands from 297 k-points that symmetry leaves distinct, and misses further points near the edges by about 1 meV.", "Each mass is that of one parabolic band with as many holes and the same conductivity or Seebeck coefficient.", "The values without an axis are for grains of all orientations side by side. In so low a symmetry the axes are the conductivity's principal ones, which are found anew at each doping and temperature.", "While one sign of carrier conducts, the coefficient depends on how the relaxation time changes with energy, and not on its length. The second set of values has scattering in proportion to the density of states, which in doped crystals missed measurements by more, nearly always falling short, and sometimes had the wrong sign.", "Doping only moves the Fermi level in the static crystal's bands, which is crude at 10²¹ per cm³. Phonon drag and polarons are left out, and whether the crystal can be so doped or so heated isn't calculated.", "The remaining notes are on the crystal's structure and ground state.", "The gap in r²SCAN is typically 20 to 30% too narrow, by our tests."], "caution": "Some of these results are doubtful; see the notes after them.", "values": {"net_doping_per_cm3": [1e+18, 1e+19, 1e+20, 1e+21], "seebeck_coefficient_microvolt_per_K": {"300 K": [706, 508, 316, 159], "600 K": [820, 622, 425, 234], "900 K": [862, 664, 466, 269]}, "seebeck_coefficient_with_scattering_by_density_of_states_microvolt_per_K": {"300 K": [605, 407, 214, 52], "600 K": [726, 528, 331, 145], "900 K": [796, 598, 400, 208]}, "seebeck_coefficient_by_axis_microvolt_per_K": {"best conducting": {"300 K": [700, 503, 310, 154], "600 K": [817, 619, 421, 230], "900 K": [859, 660, 462, 265]}, "second": {"300 K": [684, 486, 293, 138], "600 K": [842, 644, 446, 251], "900 K": [874, 676, 477, 279]}, "third": {"300 K": [757, 559, 367, 193], "600 K": [806, 607, 410, 222], "900 K": [856, 658, 460, 265]}}, "conductivity_over_relaxation_time_1e18_per_ohm_m_s": {"300 K": [0.011, 0.11, 1.1, 9.4], "600 K": [0.0069, 0.069, 0.68, 6.3], "900 K": [0.0048, 0.048, 0.47, 4.5]}, "conductivity_over_relaxation_time_by_axis_1e18_per_ohm_m_s": {"best conducting": {"300 K": [0.018, 0.18, 1.8, 15], "600 K": [0.011, 0.11, 1.1, 9.6], "900 K": [0.0073, 0.073, 0.72, 6.8]}, "second": {"300 K": [0.0097, 0.097, 0.93, 7.0], "600 K": [0.005, 0.05, 0.5, 4.8], "900 K": [0.0038, 0.038, 0.38, 3.6]}, "third": {"300 K": [0.0062, 0.062, 0.62, 6.4], "600 K": [0.005, 0.05, 0.49, 4.4], "900 K": [0.0033, 0.033, 0.33, 3.1]}}, "fermi_level_below_the_valence_band_top_eV": {"300 K": [-0.14, -0.08, -0.02, 0.06], "600 K": [-0.37, -0.25, -0.13, 0.0], "900 K": [-0.62, -0.44, -0.26, -0.08]}, "conductivity_mass_in_electron_masses": {"300 K": [2.5, 2.5, 2.5, 3.0], "600 K": [4.1, 4.1, 4.1, 4.5], "900 K": [5.9, 5.9, 5.9, 6.3]}, "seebeck_mass_in_electron_masses": {"300 K": [5.2, 5.2, 5.4, 6.7], "600 K": [6.3, 6.3, 6.3, 6.4], "900 K": [5.8, 5.8, 5.8, 5.7]}, "highest_power_factor_over_relaxation_time_1e10_W_per_m_K2_s": {"300 K": 24, "600 K": 34, "900 K": 33}, "doping_at_that_power_factor_per_cm3": {"300 K": 1e+21, "600 K": 1e+21, "900 K": 1e+21}, "seebeck_coefficient_at_that_power_factor_microvolt_per_K": {"300 K": 159, "600 K": 234, "900 K": 269}, "gap_of_these_bands_eV": 3.32}, "structure": {"cell": {"a": 6.114, "b": 8.454, "c": 4.888, "beta": 101.78}, "sites": [["Ga", "4g", 0, 0.309, 0], ["Ge", "4i", 0.2488, 0, 0.3944], ["O", "2c", 0, 0, 0.5], ["O", "4i", 0.4291, 0, 0.7354], ["O", "8j", 0.2362, 0.1771, 0.2017]], "relaxed_in": "r²SCAN", "starting_structure": "a calculated one from the Open Quantum Materials Database"}, "ground_state": {"method": "r²SCAN", "program": "dft", "energy_above_hull_meV_per_atom": 82, "magnetic_order": "none"}, "notes_on_the_results": {"notes": ["The bands have a gap of 3.32 eV, against a gap of 3.32 eV without spin–orbit coupling.", "Within 0.3 eV of their top, the valence bands have maxima at a point near k = (0.35, 0.01, 0.3) (2 valleys), at the zone-boundary point k = (0.5, 0.5, 0) (one valley, 0.08 eV lower), at a point near k = (0.33, 0.22, 0.2) (2 valleys, 0.11 eV lower), at the zone-boundary point k = (0, 1, 0.5) (one valley, 0.18 eV lower) and further off at other points. Here k is in the reciprocal axes of the conventional cell. Valleys with a barrier of under 15 meV between them count as one.", "The highest power factor is sought among the dopings of 10¹⁷ to 10²¹ per cm³ that give the coefficient the carriers' own sign, and leave the Fermi level within 0.5 eV of the gap. At 300, 600 and 900 K it is still rising at one of those limits.", "The remaining notes are on the crystal's structure and ground state.", "Another structure of this formula, one built by analogy in space group C2/c, lies 47 meV per atom below the crystal."]}, "run_times": {"this_property": ["r²SCAN+SOC single point with band energies, 3 runs (11 atoms, 80 k-points): from 11 s (bands at 40 k-points) to 23 s (bands at 200 k-points) on 16 vCPUs (AMD EPYC), summing to 52 s.", "BoltzTraP2, band interpolation and Boltzmann transport (11 atoms, 9 bands, 297 irreducible k-points): 8 s on 4 vCPUs (AMD EPYC).", "BoltzTraP2, band interpolation and search for valleys (11 atoms, 9 bands, 297 irreducible k-points): 5 s on 4 vCPUs (AMD EPYC).", "Together these used 15 vCPU-minutes."]}}